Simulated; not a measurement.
{"formula": "AgBiSCl2", "space_group": "Cmcm", "property": "point defect", "of": {"defect": "Bi vacancy"}, "method": {"name": "HSE06 supercell at one k-point, with the atoms held where r²SCAN left them after a search in PBEsol, and corrected for its size", "program": "VASP 6.6.1, with our DFT code for the band gap and the permittivities, and pydefect 0.10.1 for the correction", "known_error": "This sort of defect wasn't checked systematically, but donors' levels deeper than 0.1 eV were 0.3 eV from measured ones on average, and anion vacancies' 0.5 eV; it binds localised holes less deeply than our study in r²SCAN, by up to 2 eV in the widest gaps."}, "notes": ["At a charge of −1 or above, the vacancy's holes can bond the anions around it in many ways. So further starting structures brought those anions together, or moved one towards the empty site. The most promising new structures, if any, were also relaxed in r²SCAN, and count where it finds them clearly lower. A still lower one isn't ruled out.", "The remaining notes are on the crystal's structure and ground state.", "r²SCAN puts Cu's and Ag's filled d levels too high, so such a compound's gap is typically 1 to 2 eV too narrow, and can close.", "With spin–orbit coupling a gap in r²SCAN is usually too narrow, so it needn't be nearer the real one than the gap without."], "caution": "Some of these results are doubtful; see the notes after them.", "values": {"host_band_gap_eV": 1.96, "stable_charges": null, "transition_levels": [{"charges": "+1/-3", "above_valence_band_eV": null, "below_conduction_band_eV": null}]}, "structure": {"cell": {"a": 4.022, "b": 13.846, "c": 8.741}, "sites": [["Ag", "4a", 0, 0, 0], ["Bi", "4c", 0, 0.2911, 0.25], ["S", "4c", 0, 0.9186, 0.25], ["Cl", "8f", 0, 0.3427, 0.5614]], "relaxed_in": "r²SCAN", "starting_structure": "a measured one from the Crystallography Open Database"}, "ground_state": {"method": "r²SCAN", "program": "our DFT code", "energy_above_hull_meV_per_atom": 0, "magnetic_order": "none"}, "notes_on_the_results": {"notes": ["Charges from +1 to −3 were calculated, in a supercell of 50 atoms whose images lie 11.3 Å apart. There, at one mean-value k-point, away from Γ, VASP relaxed 27 defect structures with PBEsol, and then, with r²SCAN, the best at each charge that the defect held. A relaxation stops, often at its first step in the second functional, once it is predicted to gain under 4 meV more in the first or 8 meV in the second, and that gain is counted. One that runs out of steps may have up to 50 meV left. The size correction (after Kumagai and Oba) uses a static permittivity taken as 14 to 166 by axis. In our DFT code's perturbation theory with r²SCAN a polar vibration is too near zero in frequency to fix the permittivity, and that vibration is taken as real and very soft.", "VASP then ran HSE06 on four of the defect's structures and on the perfect cell, with the atoms held. Those are the states that were stable in r²SCAN or might become so, and the hybrid hasn't tested any other charge. The valence-band top is the perfect cell's highest level, moved by r²SCAN's step from its k-point to the true top, and the gap of 2.0 eV is HSE06's by our DFT code. These values leave out spin–orbit coupling, which narrows the ground state's gap by 0.39 eV.", "As the Fermi level rises through the gap, the defect's charge seems to go from +1 to −3. (+1/−3) isn't settled: at a charge of 0, its hole might trap itself in so polar a crystal, and no distortion that would trap it was calculated. The charge of +1 may not be stable at all, since the state at a charge of 0 may lie lower.", "Counting from the valence-band top, the study from r²SCAN's energies, in the same gap, has (+1/−2) unsettled at 0.45 eV; (−2/−3) at 0.51 eV. That study's energy at a charge of −2 isn't plain r²SCAN's, whose self-interaction tends to spread a carrier. The trapped hole's energy is taken from its orbital, as calculated in the same structure without that carrier. Not all of that study's levels are settled.", "At a charge of −3, its 2 nearest S (at first 2.68 Å away) move about 0.05 Å inwards, and its 6 nearest Cl (at first 2.81 to 3.19 Å away) move about 0.1 Å outwards. At a charge of +1, one S atom nearby moves 2.6 Å, into the empty site, and then has 1 S at 2.04 Å and 2 Cl at 2.37 to 2.47 Å.", "With self-interaction taken out, the study in r²SCAN traps a hole 0.51 eV from the valence-band top, at a charge of −2. Methods can differ by half an eV or more on such a carrier, even on one structure.", "These further numbers aren't settled. By HSE06's own states, at +1, −1, −2 and −3, (+1/−3) lies 0.58 eV above the valence-band top.", "No charge more positive than +1 was calculated, though one was stable low in the gap for most such vacancies that we took further, so a level may be missing. At a charge of +1 it has in effect become S on Bi's site beside a vacancy of S. No barrier to that change was calculated, so a plain vacancy may persist, with other levels. Only the nearest neighbours are listed, so longer bonds may be left out."]}, "run_times": {"this_property": ["Our DFT code, r²SCAN single point, 2 runs (10 atoms): 8 s (40 k-points) and 18 s (162 k-points) on 4 vCPUs (AMD EPYC).", "Our DFT code, HSE06 single point with band energies (10 atoms, 81 k-points, bands at 2 k-points): 68 s on 16 vCPUs (AMD EPYC).", "Our DFT code, r²SCAN single point with band energies (10 atoms, 96 k-points, bands at 4 k-points): 12 s on 4 vCPUs (Intel Xeon).", "Our DFT code, r²SCAN DFPT Γ-point phonons, permittivity and Born charges with their ground state (10 atoms, 120 k-points, further k-points of its own for the field's response): 61 s on 16 vCPUs (AMD EPYC).", "Our DFT code, r²SCAN DFPT Γ-point phonons with their ground state (10 atoms, 400 k-points): 73 s on 16 vCPUs (AMD EPYC).", "pydefect, finite-size charge corrections, 41 runs: 2 to 4 s each on 4 vCPUs, summing to 94 s.", "Its runs, timed or not, include those on the perfect crystal, and the semilocal search for the defect's structures."]}}